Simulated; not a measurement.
{"formula": "LuRh3C", "space_group": "Pm-3m", "property": "relaxed structure and formation energy", "method": {"name": "r²SCAN", "program": "dft", "known_error": "On alloys and other crystals with few anions or none in our tests, it missed measured formation enthalpies by 0.05 eV per atom and volumes by 1.5% on average. Its competing phases and elements may have used one too. Put on one zero, their energies agreed within 0.13 meV per atom in nine of ten, but about one magnetic run in fifty ended in another state."}, "notes": ["A learned potential took the relaxation's first steps, and DFT finished it. No distortion of lower symmetry was looked for, except any that an order of spins or orbitals brings, so the crystal may be unstable against one.", "The hull is built from a list of measured and predicted phases of these elements, in the same method. Most of those were relaxed by a learned potential and then loosely by DFT, which in a few left the potential's cell as it was.", "In our tests the cohesive energies of 22 transition metals missed by 0.4 eV per atom on average, and a compound carries its elements' errors in proportion.", "The states at the Fermi level are averaged over about 0.1 eV.", "Our list of phases has no other structure of this formula, so none was compared."], "structure": {"cell": {"a": 4.118}, "sites": [["Lu", "1a", 0, 0, 0], ["Rh", "3c", 0, 0.5, 0.5], ["C", "1b", 0.5, 0.5, 0.5]], "relaxed_in": "r²SCAN", "before_relaxation": {"source": "a calculated one from the Materials Project", "space_group": "Pm-3m", "cell": {"a": 4.116}, "sites": [["Lu", "1a", 0, 0, 0], ["Rh", "3c", 0, 0.5, 0.5], ["C", "1b", 0.5, 0.5, 0.5]]}}, "values": {"formation_energy_eV_per_atom": -0.582, "energy_above_hull_meV_per_atom": 27, "cohesive_energy_eV_per_atom": 6.24, "band_gap_eV": 0.0, "states_at_fermi_level_per_eV_per_atom": 0.08, "unenhanced_sommerfeld_coefficient_mJ_per_K2_per_mol_of_atoms": 0.19, "density_g_per_cm3": 11.78, "volume_Å3_per_atom": 13.97, "magnetic_order": "none", "dimensions_of_bonding": 3, "is_polar": false, "nearest_neighbours_Å": {"Rh–C": 2.06, "Lu–Rh": 2.91}, "neighbours": {"Lu": "12 Rh at 2.91 Å [cuboctahedron]", "Rh": "2 C at 2.06 Å (180° apart), 4 Lu at 2.91 Å and 8 Rh at 2.91 Å", "C": "6 Rh at 2.06 Å [CRh₆ octahedron]"}, "lowest_mixture_of_other_formulas": [{"formula": "Lu2Rh6C", "space_group": "Fm-3m", "share_of_atoms": 0.9, "formation_energy_eV_per_atom": -0.676, "structure_is_by_analogy": true}, {"formula": "C", "share_of_atoms": 0.1}], "energy_above_that_mixture_meV_per_atom": 27}, "notes_on_the_results": {"notes": ["The formation energy is relative to hcp Lu (ferromagnetic in r²SCAN, unlike the real metal; the moments lower it by about 25 meV per atom), fcc Rh and graphite.", "The relaxed crystal is itself among the listed phases, one from the Materials Project, and the Materials Project or the COD lists a sample in its space group.", "No lower state came from starting with parallel spins.", "Its electrons could fill whole bands, but these overlap the next by at least 0.88 eV."]}, "run_times": {"relaxation_and_ground_state": ["r²SCAN single point, 5 runs (5 atoms): from 5 s (500 k-points, light settings) to 8 s (500 k-points, spin-polarised, light settings) on 4 vCPUs (AMD EPYC), summing to 32 s.", "r²SCAN relaxation (5 atoms, 9×9×9 k-mesh, 5 steps): 9 s on 4 vCPUs (AMD EPYC).", "r²SCAN single point with band energies (5 atoms, 686 k-points, bands at 118 k-points): 8 s on 4 vCPUs (AMD EPYC).", "Together these used 3.3 vCPU-minutes."]}}